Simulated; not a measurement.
{"formula": "RbKVSe2S", "space_group": "C2/m", "property": "electric field gradients and quadrupole couplings", "method": {"name": "r²SCAN+rVV10", "program": "dft", "known_error": "In our tests on 74 crystals, 83 quadrupole couplings of various elements lay typically 10% from the measured ones, and within 25% four times in five, though small ones can be far off."}, "notes": ["The gradients are for atoms at rest. Vzz is the tensor's principal value of largest size. A coupling is the size of eQVzz/h, for the isotope's tabulated quadrupole moment Q (Stone, IAEA, INDC(NDS)-0833, 2021). A site's number counts its element's sites in the structure's order."], "caution": "Some of these results are doubtful; see the notes after them.", "structure": {"cell": {"a": 13.487, "b": 6.935, "c": 9.78, "beta": 127.4}, "sites": [["Rb", "4i", 0.212, 0, 0.8233], ["K", "4i", 0.4159, 0, 0.6483], ["V", "4i", 0.1068, 0, 0.1656], ["Se", "4i", 0.1078, 0, 0.3986], ["Se", "4i", 0.3031, 0, 0.2393], ["S", "4g", 0, 0.2536, 0]], "relaxed_in": "r²SCAN+rVV10", "starting_structure": "a calculated one from the Open Quantum Materials Database"}, "values": {"sites": {"Rb": {"Vzz_1e21_V_per_m2": 1.77, "asymmetry": 0.02, "isotope": "87Rb", "quadrupole_coupling_size_MHz": 5.7, "highest_NQR_line_MHz": 2.85}, "K": {"Vzz_1e21_V_per_m2": -0.66, "asymmetry": 0.88, "isotope": "39K", "quadrupole_coupling_size_MHz": 0.965, "highest_NQR_line_MHz": 0.541}, "V": {"Vzz_1e21_V_per_m2": 6.63, "asymmetry": 0.41, "Vzz_axis": "at 90° to its shortest bond (to S)", "isotope": "51V", "quadrupole_coupling_size_MHz": 8.34, "highest_NQR_line_MHz": 1.76}, "Se1": {"Vzz_1e21_V_per_m2": -3.51, "asymmetry": 0.95}, "Se2": {"Vzz_1e21_V_per_m2": -3.1, "asymmetry": 0.43}, "S": {"Vzz_1e21_V_per_m2": -1.97, "asymmetry": 0.39, "isotope": "33S", "quadrupole_coupling_size_MHz": 3.31, "highest_NQR_line_MHz": 1.69}}}, "ground_state": {"method": "r²SCAN+rVV10", "program": "dft", "energy_above_hull_meV_per_atom": 2, "magnetic_order": "none"}, "notes_on_the_results": {"notes": ["By Löwdin's projections, V's d orbitals hold 3.80 electrons, and dxy + dx²−y² − (dxz + dyz)/2 − dz² is +0.46, with z along the axis of Vzz. These counts move charge from anions to cations, so they compare only between sites with like neighbours, and to about 0.03 electron. A positive imbalance makes Vzz more positive, but uneven p orbitals, which aren't counted, often outweigh it.", "Where the asymmetry is near 1, Vzz's sign and axis say little.", "The remaining notes are on the crystal's structure and ground state.", "The crystal's relaxation began in space group P-1 with 12 atoms in the primitive cell, and ended within 0.03 Å of the higher symmetry of space group C2/m.", "At its size, the gap in r²SCAN+rVV10 is typically 20 to 40% too narrow, by our tests, and can be under half the real one."]}, "run_times": {"this_property": ["r²SCAN+rVV10 single point with electric field gradients (12 atoms, 120 k-points): 11 s on 16 vCPUs (AMD EPYC).", "r²SCAN+rVV10 single point (12 atoms, 120 k-points): 15 s on 16 vCPUs (AMD EPYC).", "Together these used 6.9 vCPU-minutes."]}}